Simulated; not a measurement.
{"formula": "Na2BaSi2O6", "space_group": "P2_1", "property": "electronic permittivity and Born charges", "method": {"name": "HSE06 perturbation theory, with the ions held, on the structure from r²SCAN", "program": "dft", "known_error": "In our tests of HSE06 on 19 crystals without moments, the electronic permittivity was typically 2% from the measured one, and at worst 35% too low."}, "notes": ["The indices and the reflectance, at normal incidence, hold well below the gap and above the vibrations, and the polarisability is by Clausius and Mossotti's relation. A single permittivity is a mean over directions, and the single index and the reflectance follow from the mean electronic permittivity. The principal indices are listed lowest first, and the birefringence is their spread.", "Tensors have x along a and y in the plane of a and b, and a Born tensor is that of the atom at its site's listed position, with a row for each direction of the field. An element's sites are numbered in the structure's order.", "The structure's stability wasn't tested in HSE06.", "The remaining notes are on the crystal's structure and ground state.", "The gap in r²SCAN is typically 20 to 30% too narrow, by our tests."], "values": {"electronic_permittivity": 2.54, "refractive_index": 1.59, "principal_refractive_indices": [1.584, 1.596, 1.604], "birefringence": 0.02, "reflectance_below_the_gap": 0.053, "electronic_polarisability_Å3_per_formula_unit": 12.5, "electronic_permittivity_tensor": [[2.51, 0, 0.01], [0, 2.55, 0], [0.01, 0, 2.57]], "born_charges_e": [{"site": "Na1", "mean": 1.07, "tensor": [[1.05, 0, -0.01], [0, 1.03, 0.01], [0.04, 0.02, 1.13]]}, {"site": "Na2", "mean": 1.12, "tensor": [[1.13, 0.01, 0.01], [0.01, 1.07, 0.01], [-0.05, 0, 1.17]]}, {"site": "Ba", "mean": 2.56, "tensor": [[2.48, 0.13, 0.09], [0.1, 2.64, 0.05], [0, 0.03, 2.57]]}, {"site": "Si1", "mean": 2.89, "tensor": [[2.88, -0.04, -0.18], [0.06, 2.91, -0.1], [-0.03, 0.21, 2.87]]}, {"site": "Si2", "mean": 2.95, "tensor": [[2.67, 0.07, 0], [-0.05, 3.08, 0.15], [0.12, -0.15, 3.1]]}, {"site": "O1", "mean": -1.83, "tensor": [[-2.13, -0.22, 0.2], [-0.19, -1.8, 0.06], [0.23, 0.12, -1.56]]}, {"site": "O2", "mean": -1.79, "tensor": [[-1.48, 0.14, 0.37], [0.18, -2.22, -0.72], [0.33, -0.58, -1.67]]}, {"site": "O3", "mean": -1.67, "tensor": [[-1.41, 0.02, -0.17], [0.05, -1.41, 0.09], [-0.31, 0.14, -2.19]]}, {"site": "O4", "mean": -1.78, "tensor": [[-1.18, -0.26, 0.15], [-0.29, -2.32, 0.7], [0.1, 0.58, -1.84]]}, {"site": "O5", "mean": -1.73, "tensor": [[-2.0, 0.06, -0.31], [0.07, -1.38, 0.06], [-0.22, 0.02, -1.79]]}, {"site": "O6", "mean": -1.79, "tensor": [[-2.01, 0.09, -0.15], [0.09, -1.59, -0.01], [-0.21, -0.06, -1.78]]}]}, "structure": {"cell": {"a": 5.708, "b": 4.77, "c": 11.366, "beta": 91.47}, "sites": [["Na", "2a", 0.1818, -0.0022, 0.4851], ["Na", "2a", 0.3006, 0.5, 0.3211], ["Ba", "2a", 0.2518, 1.0121, 0.0971], ["Si", "2a", 0.2206, 0.9488, 0.8042], ["Si", "2a", 0.3218, 0.4567, 0.652], ["O", "2a", 0.0128, 0.5282, 0.1276], ["O", "2a", 0.1739, 0.6247, 0.7549], ["O", "2a", 0.2248, 0.5182, 0.5214], ["O", "2a", 0.2532, 0.1224, 0.679], ["O", "2a", 0.4024, 0.002, 0.3221], ["O", "2a", 0.4572, 0.9756, 0.8826]], "relaxed_in": "r²SCAN", "starting_structure": "a measured one from the Crystallography Open Database"}, "ground_state": {"method": "r²SCAN", "program": "dft", "energy_above_hull_meV_per_atom": 8, "magnetic_order": "none"}, "run_times": {"this_property": ["HSE06 single point (22 atoms, 8 k-points): 16 s on 16 vCPUs (AMD EPYC).", "HSE06 DFPT permittivity and Born charges with their ground state (22 atoms, 8 k-points, further k-points of its own for the field's response): 57 s on 16 vCPUs (AMD EPYC).", "Together these used 19 vCPU-minutes."]}}